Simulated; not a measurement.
{"property": "local vibrational modes of a defect", "host": "germanium", "formula": "Ge", "defect": "Bi on a site of Ge paired with S on a site of Ge", "symbol": "Bi_Ge–S_Ge", "charge": "-1", "space_group_of_the_host": "Fd-3m", "series": ["Local modes of S on a site of Ge paired with another defect, in germanium", "Local modes of Bi_Ge–S_Ge in germanium, by charge", "Local modes of Bi_Ge–S_Ge(-1) across hosts"], "method": "Every value is calculated by DFT, and not measured, in the plane-wave PAW program VASP 6.6.1, and is in the meta-GGA r²SCAN unless it's under another method's name. The cell has 64 sites, on the measured lattice (at 298 K, doi:10.1107/S0021889875010965), with a shifted 2×2×2 k-mesh, a cutoff of 500 eV and the PAW files Bi_d_GW, Ge_d and S_GW. Its charge has a uniform background, and its forces no correction for that. Each run began with a rough one in PBEsol, from neutral atoms, whose mismatch in charge can set off a BRMIX warning there. The form and spin that it starts from were the lowest at this charge in HSE06, in a search of many sites, shapes and spins in our DFT code, on an earlier build, in which this charge is stable for some Fermi levels. That leaves out states whose carrier spreads into the host's bands. Such a search misses a lower form in about 4% of cases. r²SCAN relaxed that start, and moved the light atom (S#1) by ±0.02 Å along three axes. The other force constants began as the perfect supercell's in r²SCAN, with guessed springs for new bonds. Those that a local mode needs were then calculated, by further moves along it, until at least 95% of it lay along calculated moves. That analysis is by our own code. To compare methods, r²SCAN, the screened hybrid HSE06 and the GGAs PBEsol and RPBE were each set to relax the defect in a cell of 64 sites with one k-point, and to move it there along the highest of those modes, up to three (only the highest of a degenerate set), allowing for a small change in their shape. All keep that one lattice. Each method's own would change its values. There is no dispersion term, spin–orbit coupling, temperature or zero-point expansion of the lattice.", "lab_check": "For modes of heavier atoms, r²SCAN passed a check against 45 measured lines in semiconductors, with none in an oxide. It found no mode for one. Its harmonic values of the rest were 2.0% off on average and 9% at worst, and its changes between defects in one host were 8% off, with the right sign in 269 of the 270 that were over 3%. HSE06 was about 2% off, and PBEsol and RPBE 3 to 4% too low. Over both H and heavier atoms, 45 isotope shifts were 4.6% off. Most of the measured lines were read in abstracts, reviews and tables, and no mode in a gap of the host's bands was among them.", "known_error": "No larger cell was tried in this host. In silicon, a cell of this size with this k-mesh mostly gave wavenumbers up to 3% lower than one of 216 sites, and another structure for H beside Pt or Ag. Harder PAW files at 950 eV changed 115 defects' modes by 0.5% on average and 7% at most. Moving every atom changed three defects' by at most 0.2%. A mode near a band's edge can count as local in one cell and not in another, and one can be missed if it's weakly localised, above all in a gap, or if it lies mostly on a displaced neighbour. Under 1,000 cm⁻¹ HSE06's values, which come from its forces, are now and then rough. ", "definitions": "A local mode here lies outside the perfect crystal's phonon bands (over 1% above their top, or in a gap and 2.5% clear of them), and has at least 30% of its kinetic energy on the light atoms and their neighbours. The defect's other atoms may have modes of their own, which are given apart, and only where they were calculated and lie over 2% above the bands. The point group is that of the atoms within about 3 Å of the defect, to 0.05 Å. Modes that it makes degenerate are given as one, at their mean, since the cell's shape and its k-points can split them, and can lower the point group too. Wavenumbers are harmonic unless they're called anharmonic, and are for each element's commonest isotope. Whether a mode shows in infrared absorption or Raman scattering isn't calculated. A light atom's force constants and own wavenumbers are with every other atom held, along its three principal axes, and aren't lines of a spectrum. Its quartiles are those of the wavenumbers among which its kinetic energy along that axis is shared once all atoms move. Inside the host's bands these are rough, since they rest mostly on the perfect crystal's force constants, and are no sharp lines. A small v is a vacancy.", "notes": ["In the search this charge was stable over less than 0.15 eV of Fermi levels in HSE06 and not stable in r²SCAN, so it may not occur in equilibrium."], "structure_in_r²SCAN": {"shape": "One S lies between the sites, with 3 Ge at 2.27 to 2.85 Å. One Bi lies 0.61 Å from a 4-fold site of Ge, with 4 Ge at 2.71 to 3.19 Å and 1 S at 3.26 Å. A 4-fold site of Ge is empty, 1.47 Å from the S and 1.84 Å from the Bi. Those two atoms are 3.26 Å apart.", "point_group": "Cs", "atoms_Å": {"S#1": "0.000 0.000 0.000", "Ge#2": "-2.030 0.404 -0.943", "Ge#3": "0.942 0.404 2.030", "Bi#4": "-1.596 -2.357 1.596", "Ge#5": "-0.616 1.618 3.431", "Ge#6": "-3.430 1.618 0.616"}, "largest_force_left_eV/Å": 0.005}, "electrons_in_r²SCAN": {"net_spin_μB": 0, "least_gap_within_one_spin_at_the_k_point_eV": 0.35, "energies_of_other_net_spins_above_it_unrelaxed_with_64_sites_and_one_k_point_eV": {"2 μB": 0.53}}, "top_of_the_host's_phonon_bands_in_r²SCAN": "297 cm⁻¹, from the force constants of a perfect cell of 216 sites.", "local_modes": [{"r²SCAN_wavenumber_cm⁻¹": 374, "degeneracy": 1, "lies": "26% above the host's phonon bands", "motion": "S#1 moves to and fro between Ge#2 and Ge#3, lengthening one distance as it shortens the other: an asymmetric stretch.", "shares_of_its_kinetic_energy": {"S#1": 0.78, "Ge#2": 0.1, "Ge#3": 0.1}, "moves_for_a_longest_of_1": {"S#1": "0.71 0.00 0.71", "Ge#2": "-0.22 0.04 -0.06", "Ge#3": "-0.06 -0.04 -0.22"}, "changes_of_bonds_with_those_moves": {"S#1–Ge#2": 1.16, "S#1–Ge#3": -1.16}, "direction_of_S#1's_move": "0° from a ⟨110⟩ direction", "isotopes_in_r²SCAN": [{"change": "³⁴S in place of ³²S at S#1", "wavenumber_cm⁻¹": 365, "shift_cm⁻¹": -8.6}], "by_method_with_64_sites_and_one_k_point_cm⁻¹": {"r²SCAN": 381, "HSE06": 391, "PBEsol": 350, "RPBE": 365}, "methods'_range_as_%_of_their_mean": 11.0}, {"r²SCAN_wavenumber_cm⁻¹": 302, "degeneracy": 1, "lies": "2% above the host's phonon bands", "shares_of_its_kinetic_energy": {"Ge#2": 0.21, "Ge#3": 0.21, "S#1": 0.12, "Ge#5": 0.08, "Ge#6": 0.08}, "moves_for_a_longest_of_1": {"S#1": "0.64 -0.42 -0.64", "Ge#2": "-0.80 0.13 0.38", "Ge#3": "-0.38 0.13 0.80", "Ge#5": "0.45 -0.15 -0.27", "Ge#6": "0.27 -0.15 -0.45"}, "changes_of_bonds_with_those_moves": {"S#1–Ge#2": 0.96, "S#1–Ge#3": 0.96}, "isotopes_in_r²SCAN": [{"change": "³⁴S in place of ³²S at S#1", "wavenumber_cm⁻¹": 301, "shift_cm⁻¹": -0.9}], "note": "In a cell of 64 sites with one k-point it changed its shape, or by over 6%, so its value is less sure, and the methods aren't compared on it."}], "light_atoms_in_r²SCAN": [{"atom": "S#1", "neighbours_Å": {"Ge#2": 2.274, "Ge#3": 2.274}, "angle_between_them_°": 135, "principal_axes": [{"axis": "-0.71 0.00 -0.71", "force_constant_eV/Å²": 13.5, "own_wavenumber_cm⁻¹": 339, "quartiles_cm⁻¹": [370, 370, 370]}, {"axis": "0.70 -0.15 -0.70", "force_constant_eV/Å²": 5.44, "own_wavenumber_cm⁻¹": 215, "quartiles_cm⁻¹": [140, 210, 250]}, {"axis": "0.11 0.99 -0.11", "force_constant_eV/Å²": 3.14, "own_wavenumber_cm⁻¹": 163, "quartiles_cm⁻¹": [160, 170, 170]}]}], "bonds_by_method_with_64_sites_and_one_k_point_Å": {"mean from S#1 to Ge#2 and Ge#3": {"r²SCAN": 2.279, "HSE06": 2.274, "PBEsol": 2.308, "RPBE": 2.303}}, "host_crystal": {"primitive_cell_Å": ["0.0000 2.8289 -2.8289", "-2.8285 -2.8288 0.0000", "0.0000 2.8289 2.8289"], "supercell_matrices": {"64 sites": [[2, 4, 2], [2, 0, 2], [2, 0, -2]]}}, "run_times": ["r²SCAN relaxation, force constants and local modes, in VASP, in the small cell, on a 2×2×2 k-mesh (64 atoms): 5,083 s on 32 vCPUs (Intel Xeon).", "r²SCAN relaxation and displacements, in VASP, in the small cell (64 atoms): 1,728 s on 16 vCPUs (AMD EPYC).", "HSE06 relaxation and displacements, in VASP, in the small cell (64 atoms): 4,061 s on 32 vCPUs (Intel Xeon).", "PBEsol relaxation and displacements, in VASP, in the small cell (64 atoms): 917 s on 16 vCPUs (AMD EPYC).", "RPBE relaxation and displacements, in VASP, in the small cell (64 atoms): 573 s on 16 vCPUs (AMD EPYC).", "r²SCAN single point at another spin, in VASP, in the small cell (64 atoms): 193 s on 32 vCPUs (AMD EPYC)."]}